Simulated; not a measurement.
{"formula": "SrZnPoO", "space_group": "P6_3mc", "property": "effective masses", "method": {"name": "r²SCAN without spin–orbit coupling or phonons, as the bare bands' conductivity masses, averaged over each edge's carriers at 300 K", "program": "The DFT code and BoltzTraP2 26.3.1"}, "notes": ["A carrier's mass is the harmonic mean over directions.", "The distance to the next band is the least at one k-point, among the states within 0.1 eV of the edge.", "Spin–orbit coupling on its heavy atoms can change the masses markedly.", "The remaining notes are on the crystal's structure and ground state.", "Nearly all the compounds of Po from which the hull is built are copies of like elements' compounds, so a missing competing phase is likelier than usual.", "The ground state's two gaps alone don't show whether spin–orbit coupling has inverted the bands.", "Without spin–orbit coupling, the gap in r²SCAN of a compound of Pb, Bi or Po can be far wider than the real one, as it is in PbTe and Bi₂Te₃.", "With spin–orbit coupling a gap in r²SCAN is usually too narrow, unless the bands are inverted, so it needn't be nearer the real one than the gap without."], "caution": "Some of these results are doubtful; see the notes after them.", "values": {"electron_mass_mₑ": 0.14, "electron_masses_by_direction_mₑ": {"in the ab plane": 0.11, "along c": 0.24}, "electron_density_of_states_mass_mₑ": 0.14, "effective_density_of_conduction_states_at_300_K_per_cm3": 1.3e+18, "conduction_bottom_at": "Γ", "distance_to_the_next_conduction_band_eV": 0.72, "hole_mass_mₑ": 0.62, "hole_masses_by_direction_mₑ": {"in the ab plane": 0.43, "along c": 6.0}, "hole_density_of_states_mass_mₑ": 1.5, "effective_density_of_valence_states_at_300_K_per_cm3": 4.7e+19, "valence_top_at": "Γ", "distance_to_the_next_valence_band_eV": 0.0}, "structure": {"cell": {"a": 4.25, "c": 12.628}, "sites": [["Sr", "2b", "1/3", "2/3", 0], ["Zn", "2a", 0, 0, 0.191], ["Po", "2b", "1/3", "2/3", 0.2854], ["O", "2a", 0, 0, 0.0411]], "relaxed_in": "r²SCAN", "starting_structure": "a guess, made by putting other elements into another crystal's structure, with its cell estimated from like compounds, by learned potentials and a fit to DFT's volumes"}, "ground_state": {"method": "r²SCAN", "program": "dft", "energy_above_hull_meV_per_atom": 26, "magnetic_order": "none"}, "notes_on_the_results": {"notes": ["Two bands meet at the valence top, to within 5 meV."], "on_the_method": {"known_error": "Spin–orbit coupling takes much of this crystal's gap, so these masses can be far off, which our tests don't cover."}}, "run_times": {"this_property": ["r²SCAN single point with band energies, 4 runs (8 atoms, 54 k-points): from 26 s (bands at 42 k-points) to 48 s (bands at 84 k-points) on 4 vCPUs (Intel Xeon), summing to 2.3 min.", "r²SCAN single point with band energies, 2 runs (8 atoms, 54 k-points, bands at 320 k-points): 34 to 35 s each on 16 vCPUs (Intel Xeon).", "BoltzTraP2, band interpolation and Boltzmann transport (8 atoms, 5 bands, 215 irreducible k-points): 23 s on 4 vCPUs (Intel Xeon).", "Together these used 29 vCPU-minutes."]}}